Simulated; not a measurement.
{"formula": "Sc3Co4Al", "space_group": "Pmmm", "property": "orbital make-up of the electronic states", "method": {"name": "r²SCAN, with Löwdin's projections of the states", "program": "our DFT code", "known_error": "In our tests on 61 crystals, our DFT code and VASP agreed within 0.05 eV on a centre and 1 point on a share nine times in ten, but another choice of orbitals often changes a share by 10 to 60% of itself, and typically moves a centre by 0.1 eV, or by 0.3 for an early metal's d and 0.7 for a metal's p."}, "notes": ["Our DFT code projects the states on free atoms' orbitals, made orthogonal by Löwdin's method, and our own script averages over energy, so counts and shares are approximate.", "A shell's centre is the mean energy of the middle 80% of its filled states, over all its element's atoms, and its marks are the means around their 10% and 90% points. Its count includes its share of the bonds, so a formally empty shell has one too.", "Energies are from the Fermi level, and states are counted down to −12 eV, or −17 for Sc 3d and Al 3p. A shell may have gaps between its marks, so its centre is a mean and needn't be a level. Weight in a distant band can pull a mark far out, and the centre too.", "Densities of states are of both spins, and are converged to about 5%, except beside narrow peaks and in dips. Those at the Fermi level are averaged over about 0.1 eV, so beside a steep edge they take in its tail.", "The rest of the states lies in shells that aren't named, such as most elements' outer s, or in no orbital, as between the atoms. Most metals' empty p shells aren't projected on, so their neighbours' counts and shares take in part of that weight.", "The d shell of Sc is wide enough to take in part of the neighbours' states, so its weight in the filled states and at the Fermi level can be too high.", "The remaining notes are on the crystal's structure and ground state.", "r²SCAN puts the magnetic metals Cr, Fe and Co too low in energy beside many of their compounds, so one that has been made can seem unstable, most of all where that element is among its competing phases.", "r²SCAN can give a metal moments that are too large, or that the real one lacks, and can choose the wrong order."], "caution": "The crystal's structure or ground state is in some doubt; see the notes after the results.", "structure": {"cell": {"a": 3.028, "b": 4.347, "c": 8.746}, "sites": [["Sc", "1a", 0, 0, 0], ["Sc", "2r", 0, 0.5, 0.2582], ["Co", "1f", 0.5, 0.5, 0], ["Co", "1h", 0.5, 0.5, 0.5], ["Co", "2s", 0.5, 0, 0.2646], ["Al", "1c", 0, 0, 0.5]], "relaxed_in": "r²SCAN", "starting_structure": "a calculated one from the Alexandria database"}, "values": {"filled_shells": {"Sc 3d": {"electrons_per_atom": 2.0, "centre_eV": -1.83, "lower_mark_eV": -3.5, "upper_mark_eV": -0.6}, "Co 3d": {"electrons_per_atom": 7.9, "centre_eV": -1.69, "lower_mark_eV": -2.9, "upper_mark_eV": -0.7}, "Al 3p": {"electrons_per_atom": 2.5, "centre_eV": -3.16, "lower_mark_eV": -5.9, "upper_mark_eV": -0.8}}, "states_at_the_fermi_level_per_eV_per_atom": 0.3, "mean_states_per_eV_per_atom_in_ranges_from_the_fermi_level": {"−1.5 to 0 eV": 1.59, "−0.3 to 0 eV": 0.37, "0 to 0.3 eV": 0.31, "0 to 1.5 eV": 0.44}, "shares_at_the_fermi_level_percent": {"Co 3d": 42, "Sc 3d": 22, "Al 3p": 11, "the rest": 25}, "states_at_the_fermi_level_per_eV_per_atom_of_its_element": {"Sc 3d": 0.18, "Co 3d": 0.25, "Al 3p": 0.25}}, "ground_state": {"method": "r²SCAN", "program": "our DFT code", "energy_above_hull_meV_per_atom": 49, "magnetic_order": "antiferromagnetic"}, "notes_on_the_results": {"notes": ["Within 1.5 eV of the Fermi level the density of states, per eV and atom and averaged over about 0.1 eV, is highest (2.63) at −1.25 eV. It stays above half of that from −2.23 to −0.58 eV, which reaches beyond those 1.5 eV. Within 1.5 eV of the Fermi level it is lowest (0.29) at +0.05 eV.", "The remaining notes are on the crystal's structure and ground state.", "Against the structure on which the magnetic orders were first compared, the lowest one's relaxation strains the crystal by up to 2.9%."]}, "run_times": {"this_property": ["Our DFT code, r²SCAN single point with density of states (16 atoms, 192 k-points, 1,320-point k-mesh for the density of states, spin-polarised): 93 s on 16 vCPUs (AMD EPYC)."]}}